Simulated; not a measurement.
{"property": "adsorption energy", "adsorbate": "NH2", "adsorbate_name": "amino radical", "adsorbate_formula": "H2N", "surface": "bare ZrN(100)", "series": ["Adsorption of NHx on bare ZrN(100), changing the number of H", "Adsorption of the radicals CH3, NH2, OH and F on bare ZrN(100), changing the element", "Adsorption of NH2 on the bare (100) faces of cubic nitrides and carbides, changing the compound"], "definition": "The energy of the slab with one adsorbate, less those of the relaxed clean slab and the free adsorbate, so that a negative one means binding. It has no zero-point, thermal or spin–orbit term.", "method": "Plane-wave PAW DFT, with a dipole correction and Gaussian smearing of 0.2 eV, extrapolated to none. r²SCAN+rVV10 relaxed the slabs at a cutoff of 570 eV with a shifted 2×2 mesh, and their energies are single points with a Γ-centred 3×3 mesh. rev-vdW-DF2, vdW-DF2 and RPBE each relaxed the lowest structure and its references again, with no search of its own (so a looser form may be lower in it) and with the slab scaled to its own lattice, at 510 eV (570 for vdW-DF2). The free adsorbate is in a box, at Γ with 0.01 eV of smearing. The DFT code's cutoffs are the middle of a smooth edge, and its single points have its search for lower electronic states. The slab's runs have no spin, and that with the adsorbate was tested for a magnetic state.", "slab": "The slab was cut from the bulk crystal, with 4 atomic layers. The lowest 2 are held at the bulk's places. Its cell has 52 Zr and 52 N, and one adsorbate on one side, which is 0.73 per nm².", "search": "The learned potential PET-MAD with D3 and another learned potential proposed poses from 208 starts and 24 further moves. DFT took a few steps in 8 trials, and went on to relax 2. The search was for the whole molecule, and didn't look for its reactions, whose products may lie much lower. Starts were put in contact, so a barrier may lie between the gas and a structure here.", "known_errors": "Against 5 measured energies of small molecules on RuO₂, IrO₂ and TiN, r²SCAN+rVV10 failed our check. It missed them by 0.47 eV on average (41% of their mean), mostly binding too strongly. The other methods' errors in the energies were 31% in rev-vdW-DF2, 17% in vdW-DF2 and 36% in RPBE. Against the RPA on its own structures, on Cu, Ru, Mo and TiN, r²SCAN+rVV10 bound molecules more strongly by 0.42 eV on average (44%, in 38 cases), and atoms and radicals by 0.45 eV (12%, in 17). rev-vdW-DF2 did so by 21% and 13%. In 70 random cases, two searches that were at least as thorough as this one differed by over 0.05 eV in five (by up to 1.2 eV, or about 50%), and in a sixth only one of them found a minimum with the molecule whole. So a lower structure is missed in a few per cent or more. In 25 cases, 1.3 to 2 times the area moved the energy by 0.02 eV on average (1%), and 0.19 at most. On ten metallic faces two more held layers moved CO's and O's energies by 0.06 eV on average (2%), and by 0.13 at most.", "doubts": ["Some of these results are doubtful; see the notes after them."], "adsorption_energy_eV": {"r²SCAN+rVV10": -3.58, "rev-vdW-DF2": -3.51, "vdW-DF2": -3.4, "RPBE": -2.93}, "agreement": "The 4 functionals agree on the sign. They span 0.65 eV, or 18% of r²SCAN+rVV10's value.", "in_r²SCAN+rVV10": {"geometry": {"about": "A bond here is a distance within 0.4 Å of the sum of two covalent radii, or 0.3 Å with H.", "binding": "Its N is bonded to 2 Zr of the surface.", "bonds_to_the_surface": {"adsorbate N (which had bonds to 2 H) to surface Zr (which had 5 N among its neighbours)": {"ang": [2.38, 2.38], "bond_index_ICOBI": [0.48, 0.48]}}, "height_of_its_lowest_N_over_the_outermost_N_and_Zr_ang": 1.89, "its_most_changed_bonds_free_and_adsorbed_ang": {"N–H": [[1.026, 1.018], [1.026, 1.018]]}, "angles_free_and_adsorbed_deg": {"at its bonded N": [[102.8], [106.9]]}, "largest_move_in_the_slab_but_for_H_ang": {"N": 0.18}, "shortest_distance_to_its_periodic_images_ang": 10.35}, "parts_of_the_energy_eV": {"straining_the_slab": 0.61, "straining_the_adsorbate": 0.02, "joining_the_two_in_those_shapes": -4.21}, "rVV10's_term_within_the_whole_eV": -0.13, "bader_charges_e": {"net_on_the_adsorbate's_atoms": -0.69, "at_its_closest_bonds_before_and_after": {"adsorbate N (which had bonds to 2 H)": [-0.67, -1.33], "surface Zr (which had 5 N among its neighbours)": [1.99, 2.15]}}, "dipole_of_the_free_adsorbate_debye": 1.77, "work_function_clean_and_covered_eV": [2.3, 2.31], "d_band_centre_of_the_clean_site_from_the_fermi_level_eV": {"Zr": 1.4}, "moments_muB": {"free_adsorbate": 1.0, "clean_slab": 0.0, "slab_with_the_adsorbate": 0.0, "of_which_on_the_adsorbate_by_hirshfeld": 0.0}, "vibrations": {"about": "Harmonic and unscaled. The slab is fixed. Modes against the surface are rough, and those under 100 cm⁻¹ aren't listed.", "free_per_cm": [3455, 3361, 1531], "adsorbed_per_cm": [3518, 3419, 1521, 733, 660, 551, 373, 217, 209], "change_of_zero_point_energy_on_adsorption_eV": 0.18}, "other_relaxed_structures": [{"binding": "Its N is bonded to 1 Zr of the surface.", "closest_bonds": ["adsorbate N (which had bonds to 2 H) to surface Zr (which had 5 N among its neighbours), 2.10 Å"], "energy_from_the_same_zero_eV": -3.48}], "structure": {"about": "In Å, from the slab's nearest atom, with z along the outward normal.", "cell_ang": [[11.67, 0.0, 0.0], [0.0, 11.67, 0.0], [0.0, 0.0, 24.0]], "adsorbate": ["N -0.86 -1.30 1.80", "H -0.18 -1.75 2.40", "H -1.54 -0.85 2.41"], "nearest_atoms_of_the_slab": ["Zr 0.00 0.00 0.00", "Zr -1.72 -2.59 0.00", "N 0.57 -2.25 -0.18", "N -2.29 -0.34 -0.18", "Zr 2.75 -1.76 -0.17", "Zr 0.95 -4.46 -0.17", "Zr -4.48 -0.84 -0.17", "Zr -2.68 1.87 -0.17", "N 2.26 0.48 -0.01", "N -3.98 -3.07 -0.01"]}}, "as_the_other_functionals_relaxed_it": {"rev-vdW-DF2": {"lattice_longer_by_percent": 0.0, "bond_from_its_N_to_Zr_ang": 2.38}, "vdW-DF2": {"lattice_longer_by_percent": 2.4, "bond_from_its_N_to_Zr_ang": 2.43}, "RPBE": {"lattice_longer_by_percent": 0.9, "bond_from_its_N_to_Zr_ang": 2.42}}, "orbital_levels_from_the_vacuum_eV": {"about": "An empty level within 1.2 eV of the vacuum is left out.", "r²SCAN+rVV10": {"free_adsorbate": {"highest_filled": -7.51, "lowest_empty": -3.56}}}, "notes_on_the_results": {"doubts": ["In r²SCAN+rVV10, the DFT code gave the warning density_in_vacuum for the slab with the adsorbate.", "In rev-vdW-DF2, the DFT code gave the warning density_in_vacuum for the slab with the adsorbate.", "In RPBE, the DFT code gave the warning density_in_vacuum for the slab with the adsorbate."]}, "runs_below": "They are those on the slab with its adsorbate, and any that ran out of memory. The references' had like inputs, and are left out with their warnings. The first steps were stopped after six on purpose, which the DFT code can call a failure.", "run_times": ["relaxations with a learned potential, and not DFT (107 atoms): 17 s on one shared H100.", "search for poses with the learned potential PET-MAD-S 1.6.0 and D3 (107 atoms): 412 s on 16 vCPUs (AMD EPYC).", "r²SCAN+rVV10 first steps from several poses in the DFT code, 2 runs (107 atoms): 1,346 to 1,640 s each on 8 vCPUs (Intel Xeon).", "r²SCAN+rVV10 forces at displaced structures, for vibrations, in the DFT code (107 atoms): 1,910 s on 8 vCPUs (Intel Xeon).", "r²SCAN+rVV10 single point, 2 runs (107 atoms): 630 to 846 s each on 16 vCPUs (AMD EPYC, Intel Xeon).", "rev-vdW-DF2 relaxation (107 atoms): 146 s on 8 vCPUs (Intel Xeon).", "rev-vdW-DF2 single point (107 atoms): 148 s on 16 vCPUs (Intel Xeon).", "vdW-DF2 relaxation (107 atoms): 360 s on 8 vCPUs (Intel Xeon).", "vdW-DF2 single point (107 atoms): 218 s on 16 vCPUs (Intel Xeon).", "RPBE relaxation (107 atoms): 140 s on 8 vCPUs (Intel Xeon).", "RPBE single point (107 atoms): 77 s on 16 vCPUs (Intel Xeon)."]}